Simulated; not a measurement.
{"formula": "Fe2CoSi", "space_group": "F-43m", "property": "relaxed structure and ground state", "method": {"name": "rVV10", "program": "VASP 6.6.1", "in_general": "The crystal is relaxed with density functional theory in VASP, a plane-wave PAW code, using rVV10, a nonlocal van der Waals functional, with spin. DFT starts from a learned potential's guess (PET-MAD or PET-OMat) where that lies near the starting structure, and from the starting structure too where the guess goes far. A few collinear magnetic orders are tried wherever a moment survives, and the relaxation keeps the starting symmetry unless such an order lowers it. All this is at 0 K, for perfectly ordered crystals, without zero-point energy, spin–orbit coupling or a Hubbard U. VASP gives the energies, forces and stresses, and our own optimiser moves the atoms and the cell, with the stress corrected for the finite cutoff.", "caveats": ["This functional's exchange is a GGA's, which makes a magnetic insulator's gap far too narrow, or closes it. In our test rev-vdW-DF2 gave NiCl₂ 1.0 eV, where HSE06 gave 4.2."]}, "notes": ["This functional's exchange is a GGA's, which makes a magnetic insulator's gap far too narrow, or closes it. In our test rev-vdW-DF2 gave NiCl₂ 1.0 eV, where HSE06 gave 4.2."], "structure": {"cell": {"a": 5.625}, "sites": [["Fe", "4a", 0, 0, 0], ["Fe", "4c", 0.25, 0.25, 0.25], ["Co", "4b", 0.5, 0.5, 0.5], ["Si", "4d", 0.75, 0.75, 0.75]], "relaxed_in": "rVV10", "starting_structure": "a calculated one from the Materials Project", "before_relaxation": {"space_group": "F-43m", "cell": {"a": 5.559}, "sites": [["Fe", "4a", 0, 0, 0], ["Fe", "4c", 0.25, 0.25, 0.25], ["Co", "4b", 0.5, 0.5, 0.5], ["Si", "4d", 0.75, 0.75, 0.75]]}}, "values": {"volume_Å3_per_atom": 11.12, "density_g_per_cm3": 7.42, "formation_energy_eV_per_atom": -0.308, "band_gap_eV": 0.0, "magnetic_order": "ferromagnetic", "net_spin_moment_μB_per_formula_unit": 4.95, "largest_atomic_spin_moment_μB": 2.6}, "notes_on_the_results": {"notes": ["Relaxed Fe₂CoSi: space group F-43m, 4 atoms in the primitive cell, 11.12 Å³ per atom, 7.42 g/cm³", "Neighbours: Fe1 has 4 Fe at 2.44 Å, 4 Si at 2.44 Å and 6 Co at 2.81 Å. Fe2 has 4 Fe at 2.44 Å, 4 Co at 2.44 Å and 6 Si at 2.81 Å. Co has 10 Fe (4 at 2.44 and 6 at 2.81 Å) and 4 Si at 2.44 Å. Si has 10 Fe (4 at 2.44 and 6 at 2.81 Å) and 4 Co at 2.44 Å. The shortest Co–Co distance is 3.98 Å and Si–Si 3.98 Å.", "Formation energy: −0.308 eV per atom, from ferromagnetic bcc Fe (space group Im-3m), ferromagnetic hcp Co (space group P6_3/mmc) and Si (space group Fd-3m).", "Magnetism: ferromagnetic, with a net moment of 4.95 μB per formula unit (μ₀M = 1.296 T). The moments within atomic spheres, whose radii are about 0.4 of each atom's shortest bond and so grow with it, are Fe1 1.39, Fe2 2.60, Co 1.08, Si −0.03 μB.", "This is the lowest state found from 17 collinear starts. On the structure relaxed from parallel spins, rougher runs with fewer k-points give the states these energies in meV per Fe or Co atom, by the share of pairs that are opposed: parallel, 0; 1/4 of Fe1–Fe2 at 2.43 Å and 1/3 of Co–Fe1 at 2.81 Å, +99; 1/4 of Fe1–Fe2 at 2.43 Å and half of Co–Fe1 at 2.81 Å (0.8 μB on Co), +117; all of Fe1–Fe2 at 2.43 Å and none of Co–Fe1 at 2.81 Å (1.2 to 1.8 μB on Fe and 0.3 μB on Co), +264. With each relaxed and with the full k-points, the best other state of short period lies 116 meV per Fe or Co atom higher. An order that turns over less often, as with two layers up and two down, or unevenly, as with one spin in four, lies closer to parallel spins, at +99 meV per Fe or Co atom in the rougher runs, but isn't counted as the best other state. The list leaves out further states, from +146 up.", "Band gap (rVV10): none, so it is a metal. The density of states at the Fermi level, averaged over about 0.1 eV, is 0.35 per eV per atom. Its spin polarisation is 72%, in favour of the majority spin."]}, "run_times": {"this_calculation": ["The learned potential PET-OMat, first guess at the structure, which DFT may not use (4 atoms): 11 s on 4 vCPUs (AMD EPYC).", "VASP, rVV10 single point, 19 runs: from 33 s (4 atoms, 8×8×8 k-mesh, light settings) to 44 min (8 atoms, 256 k-points, spin-polarised, light settings) on 16 vCPUs, summing to 2.2 h.", "VASP, rVV10 single point (16 atoms, 128 k-points, spin-polarised, light settings): 3.9 min on 32 vCPUs (AMD EPYC).", "The learned potential PET-OMat, finite-difference Hessian to precondition DFT's relaxation, 3 runs: from 9 s (8 atoms) to 13 s (4 atoms) on 4 vCPUs, summing to 34 s.", "VASP, rVV10 relaxation, 4 runs (spin-polarised, 3 steps): from 85 s (4 atoms, 432 k-points) to 6.9 min (8 atoms, 256 k-points) on 16 vCPUs, summing to 18 min.", "VASP, rVV10 single point with band energies (4 atoms, 14×14×14 k-mesh, bands at 96 k-points, spin-polarised): 85 s on 16 vCPUs (Intel Xeon).", "Together these used 42 vCPU-hours."]}}